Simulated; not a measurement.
{"formula": "KCaAsO4·8H2O", "space_group": "Amm2", "property": "relaxed structure and formation energy", "method": {"name": "r²SCAN+rVV10", "program": "dft", "known_error": "On layered crystals in our tests, it missed measured formation enthalpies by 0.08 eV per atom and volumes by 1.9% on average. Its competing phases and elements may have used any of our builds. Put on one zero, their energies agreed within 0.13 meV per atom in nine of ten, but about one magnetic run in fifty ended in another state."}, "notes": ["A learned potential took the relaxation's first steps, and DFT finished it. No distortion of lower symmetry was looked for, except any that an order of spins or orbitals brings, so the crystal may be unstable against one.", "The hull is built from a list of measured and predicted phases of these elements, in the same method. Most of those were relaxed by a learned potential and then loosely by DFT, which in a few left the potential's cell as it was.", "The formation energy leaves out zero-point energy, which matters with so much hydrogen.", "A label such as H1 counts that element's sites, in the structure's order.", "Our list of phases has no other structure of this formula, so none was compared.", "The relaxed crystal is itself among the listed phases, one from the Materials Project.", "The gap in r²SCAN+rVV10 is typically 20 to 30% too narrow, by our tests."], "structure": {"cell": {"a": 7.055, "b": 7.052, "c": 11.568}, "sites": [["K", "2a", 0, 0, -0.0012], ["Ca", "2a", 0, 0, 0.3077], ["H", "8f", 0.1111, 0.1477, 0.6587], ["H", "8f", 0.2709, 0.1506, 0.482], ["H", "8f", 0.3243, 0.2456, 0.8653], ["H", "8f", 0.3564, 0.1103, 0.2013], ["As", "2b", 0.5, 0, 0.6837], ["O", "4c", 0.2786, 0, 0.1811], ["O", "4c", 0.3005, 0, 0.6021], ["O", "4d", 0, 0.2225, 0.6812], ["O", "4e", 0.5, 0.2009, 0.7642], ["O", "8f", 0.2169, 0.2131, 0.4136]], "relaxed_in": "r²SCAN+rVV10", "before_relaxation": {"source": "a calculated one from the Materials Project", "space_group": "Amm2", "cell": {"a": 7.141, "b": 7.157, "c": 11.872}, "sites": [["K", "2a", 0, 0, 0], ["Ca", "2a", 0, 0, 0.3104], ["H", "8f", 0.1109, 0.1435, 0.6696], ["H", "8f", 0.2747, 0.1505, 0.4806], ["H", "8f", 0.3257, 0.2468, 0.864], ["H", "8f", 0.3555, 0.1105, 0.2006], ["As", "2b", 0.5, 0, 0.684], ["O", "4c", 0.2769, 0, 0.1825], ["O", "4c", 0.2977, 0, 0.6039], ["O", "4d", 0, 0.2169, 0.6933], ["O", "4e", 0.5, 0.2025, 0.7642], ["O", "8f", 0.2198, 0.2114, 0.4132]]}}, "values": {"formation_energy_eV_per_atom": -1.37, "energy_above_hull_meV_per_atom": 0, "cohesive_energy_eV_per_atom": 3.88, "band_gap_eV": 5.05, "gap_is_direct": false, "least_direct_gap_eV": 5.22, "density_g_per_cm3": 2.09, "volume_Å3_per_atom": 9.28, "magnetic_order": "none", "dimensions_of_bonding": 2, "is_polar": true, "nearest_neighbours_Å": {"H–O": 0.98, "As–O": 1.69, "Ca–O": 2.44, "K–O": 2.72}, "neighbours": {"K": "8 O (4 at 2.72 and 4 at 2.88 Å)", "Ca": "8 O (2 at 2.44, 2 at 2.45 and 4 at 2.47 Å) [CaO₈ square antiprism]", "H1, H2 and H4": "1 O at 0.98 Å, facing 1 O at 1.76 to 1.82 Å (O–H···O 162 to 173°)", "H3": "1 O at 0.99 Å, facing 1 O at 1.73 Å (O–H···O 171°)", "As": "4 O (2 at 1.69 and 2 at 1.70 Å) [AsO₄ tetrahedron]", "O1, O3 and O5": "2 H at 0.98 to 0.99 Å (105 to 107° apart), 1 Ca at 2.44 to 2.47 Å and 1 K at 2.72 to 2.88 Å", "O2 and O4": "1 As at 1.69 to 1.70 Å"}, "shortest_distances_of_other_pairs_Å": {"K–Ca": 3.57}, "lowest_mixture_of_other_formulas": [{"formula": "H2O", "space_group": "R-3", "share_of_atoms": 0.503, "formation_energy_eV_per_atom": -1.067, "structure_is_from": "the Materials Project"}, {"formula": "K3AsO4·7H2O", "space_group": "P2_1", "share_of_atoms": 0.187, "formation_energy_eV_per_atom": -1.333, "structure_is_by_analogy": true}, {"formula": "K2HAsO4·6H2O", "space_group": "Cc", "share_of_atoms": 0.168, "formation_energy_eV_per_atom": -1.285, "structure_is_from": "the Materials Project"}, {"formula": "Ca5(AsO4)3(OH)", "space_group": "P6_3", "share_of_atoms": 0.142, "formation_energy_eV_per_atom": -2.525, "structure_is_from": "the Materials Project"}], "energy_above_that_mixture_meV_per_atom": -9}, "notes_on_the_results": {"notes": ["The strongest bonds, judged by their lengths, form layers and separate AsO₄ groups, and the shortest contact between those is H–O at 1.73 Å. Between atoms other than H it is O–O at 2.71 Å.", "The formation energy is relative to bcc K, fcc Ca, H₂ molecules, grey As and O₂ molecules.", "No moments survive from a start with parallel spins.", "The band gap is indirect, from the zone-boundary point k = (0, 0, 1) to Γ. The least direct gap lies at Γ. Here k is in the reciprocal axes of the conventional cell."]}, "run_times": {"relaxation_and_ground_state": ["The learned potential PET-MAD, first guess at the structure, which DFT may not use (31 atoms): 14 s on 4 vCPUs (Intel Xeon).", "r²SCAN+rVV10 single point (31 atoms, 36 k-points, spin-polarised): 32 s on 4 vCPUs (Intel Xeon Platinum 8375C).", "r²SCAN+rVV10 relaxation (31 atoms, 36 k-points, 8 steps): 38 s on 4 vCPUs (Intel Xeon 6975P-C).", "r²SCAN+rVV10 relaxation (31 atoms, 128 k-points, 2 steps): 10 s on 16 vCPUs (AMD EPYC).", "r²SCAN+rVV10 single point with band energies, 2 runs (31 atoms, 36 k-points): 16 s (bands at 8 k-points) and 21 s (bands at 55 k-points) on 4 vCPUs.", "Together these used 11 vCPU-minutes."]}}